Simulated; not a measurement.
{"formula": "BaMgIn3", "space_group": "I4mm", "property": "orbital make-up of the electronic states", "method": {"name": "r²SCAN, with Löwdin's projections of the states", "program": "our DFT code", "known_error": "In our tests on 61 crystals, our DFT code and VASP agreed within 0.05 eV on a centre and 1 point on a share nine times in ten, but another choice of orbitals often changes a share by 10 to 60% of itself, and typically moves a centre by 0.1 eV, or by 0.3 for an early metal's d and 0.7 for a metal's p."}, "notes": ["Our DFT code projects the states on free atoms' orbitals, made orthogonal by Löwdin's method, and our own script averages over energy, so counts and shares are approximate.", "A shell's centre is the mean energy of the middle 80% of its filled states, over all its element's atoms, and its marks are the means around their 10% and 90% points. Its count includes its share of the bonds, so a formally empty shell has one too.", "Energies are from the Fermi level, and states are counted down to −17 eV. A shell may have gaps between its marks, so its centre is a mean and needn't be a level. Weight in a distant band can pull a mark far out, and the centre too.", "Densities of states are of both spins, and are converged to about 5%, except beside narrow peaks and in dips. Those at the Fermi level are averaged over about 0.1 eV, so beside a steep edge they take in its tail.", "The rest of the states lies in shells that aren't named, such as most elements' outer s, or in no orbital, as between the atoms. Most metals' empty p shells aren't projected on, so their neighbours' counts and shares take in part of that weight.", "The empty d shell of Ba is projected on for the shares, and not for the counts.", "The d shell of Ba is wide enough to take in part of the neighbours' states, so its weight at the Fermi level can be too high.", "These states are calculated without spin–orbit coupling, which would split Ba 5p and In 5p."], "values": {"filled_shells": {"Ba 5p": {"electrons_per_atom": 6.0, "centre_eV": -14.02, "lower_mark_eV": -14.1, "upper_mark_eV": -13.9}, "In 5s": {"electrons_per_atom": 1.3, "centre_eV": -5.3, "lower_mark_eV": -7.9, "upper_mark_eV": -1.9}, "In 5p": {"electrons_per_atom": 2.5, "centre_eV": -2.32, "lower_mark_eV": -6.5, "upper_mark_eV": -0.5}}, "states_at_the_fermi_level_per_eV_per_atom": 0.38, "mean_states_per_eV_per_atom_in_ranges_from_the_fermi_level": {"−1.5 to 0 eV": 0.55, "−0.3 to 0 eV": 0.36, "0 to 0.3 eV": 0.31, "0 to 1.5 eV": 0.36}, "shares_at_the_fermi_level_percent": {"In 5p": 63, "Ba 5d": 22, "In 5s": 8, "the rest": 7}, "states_at_the_fermi_level_per_eV_per_atom_of_its_element": {"Ba 5d": 0.41, "In 5s": 0.052, "In 5p": 0.39}}, "structure": {"cell": {"a": 4.87, "c": 12.514}, "sites": [["Ba", "2a", 0, 0, 0], ["Mg", "2a", 0, 0, 0.3841], ["In", "2a", 0, 0, 0.6119], ["In", "4b", 0, 0.5, 0.2528]], "relaxed_in": "r²SCAN", "starting_structure": "a calculated one from the Alexandria database"}, "ground_state": {"method": "r²SCAN", "program": "our DFT code", "energy_above_hull_meV_per_atom": 45, "magnetic_order": "none"}, "notes_on_the_results": {"notes": ["Within 1.5 eV of the Fermi level the density of states, per eV and atom and averaged over about 0.1 eV, is highest (0.78) at +1.45 eV. Within 1.5 eV of the Fermi level it is lowest (0.16) at +0.65 eV.", "The remaining notes are on the crystal's structure and ground state.", "The crystal lies 45 meV per atom above another structure of this formula, one from the Materials Project in space group I-4m2."]}, "run_times": {"this_property": ["Our DFT code, r²SCAN single point with density of states, 2 runs (5 atoms, 8×8×8 k-mesh, 15×15×15 k-mesh for the density of states): 12 to 18 s each on 16 vCPUs (AMD EPYC).", "Of these, the runs added for the analysis of the shells (methods run: r²SCAN) used 3.2 vCPU-minutes.", "Of these, the runs added for the analysis of the Fermi level (methods run: r²SCAN) used 4.8 vCPU-minutes.", "A calculation may also rest on runs that weren't added for it."]}}